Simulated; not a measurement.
{"formula": "PbCrO4", "space_group": "Pnma", "property": "band gap", "method": {"name": "HSE06, without phonons or spin–orbit coupling, but for the values that name the coupling", "program": "dft", "known_error": "We have no test on chromates, and in our tests on 35 oxides of other early transition metals with wide gaps, HSE06 lay 1.0 eV above the measured edge of absorption on average."}, "notes": ["The chromate ion also absorbs light below this gap, by an excitation within the ion, so the gap is no edge of absorption.", "HSE06's band edges were sought on its k-mesh, at points where the ground state's bands lie at or near their edges, and where its own levels pointed to a narrower gap. So a place that symmetry doesn't fix is usually taken from those bands, and is only rough.", "The change that spin–orbit coupling makes to the gap is from HSE06 made self-consistent with it.", "Coordinates of k are in the reciprocal axes of the conventional cell.", "The remaining notes are on the crystal's structure and ground state.", "A real form can lie above another if it is made at high pressure or temperature. DFT can also misrank two forms, as r²SCAN puts rutile above anatase, and hcp Co above bcc."], "values": {"band_gap_eV": 2.93, "gap_type": "indirect, but nearly direct", "valence_top_at": "near k = (0, 0, 0.33)", "conduction_bottom_at": "Γ", "least_direct_gap_eV": 2.94, "least_direct_gap_at": "Γ", "band_gap_with_spin_orbit_eV": 2.82, "least_direct_gap_with_spin_orbit_eV": 2.84}, "measured": ["Measured on PbCrO4 (monazite, monoclinic P21/n, P21/c): band gap 2.3 eV (optical absorption).", "Measured on PbCrO4 (P21/c): band gap 2.3 eV.", "Measured on CrPbO4 (P21/c): optical gap 2.3 eV (at room temperature, by optical absorption, on a natural crystal)."], "structure": {"cell": {"a": 8.34, "b": 5.705, "c": 7.412}, "sites": [["Pb", "4c", 0.2052, 0.25, 0.1951], ["Cr", "4c", 0.056, 0.25, 0.6766], ["O", "4c", 0.2002, 0.25, 0.5272], ["O", "4c", 0.3815, 0.25, 0.9206], ["O", "8d", 0.0721, 0.0089, 0.7997]], "relaxed_in": "r²SCAN", "starting_structure": "a measured one from the Crystallography Open Database"}, "ground_state": {"method": "r²SCAN", "program": "dft", "energy_above_hull_meV_per_atom": 21, "band_gap_eV": 2.07, "band_gap_with_spin_orbit_eV": 1.98, "magnetic_order": "none"}, "notes_on_the_results": {"notes": ["At their nearest, the two edges' k-points lie 0.28 Å⁻¹ apart.", "The remaining notes are on the crystal's structure and ground state.", "The crystal lies 21 meV per atom above another structure of this formula, a measured one (COD 9015975) in space group P2_1/c."]}, "run_times": {"this_property": ["HSE06 single point with band energies, 2 runs (24 atoms): 15 s (12 k-points, bands at 1 k-point) and 25 s (36 k-points, bands at 5 k-points) on 16 vCPUs (AMD EPYC).", "HSE06+SOC single point with band energies (24 atoms, 12 k-points, bands at 1 k-point): 55 s on 32 vCPUs (AMD EPYC).", "Together these used 40 vCPU-minutes."]}}